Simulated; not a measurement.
{"film": "amorphous In–Ga–Zn oxide (In:Ga:Zn = 1:4:1)", "defect": "an oxygen vacancy", "method": "Plane-wave PAW DFT in VASP 6.6.1, with the potentials In_d, Ga_d_GW, Zn, O and H, at 450 eV, in a periodic amorphous cell of about 72 metal atoms, made self-consistent at the one k-point (¼, ¼, ¼). Each run begins with a rough one in PBEsol, which in a charged cell gives a BRMIX warning, as it starts from neutral atoms. Every run is a single point at a structure that r²SCAN relaxed in our DFT code, in a cell that a learned potential had quenched. A defect's structure is a minimum from a search about one site. It needn't be the lowest there, nor its charge the stable one. The cell has one defect for about 100 O, and a uniform background cancels any charge. Its O are matched to the perfect film's by the least movement, which also names any vacant site, and a distance from the defect is from the nearest of that site and its H. r²SCAN and LAK are meta-GGAs, and HSE06 is a screened hybrid. A quadrupole coupling, as NMR sees it, is C_Q = eQV_zz/h, where V_zz is the largest principal value in size of the electric field gradient at the nucleus, with the atoms at rest and no spin. η is that tensor's asymmetry, from 0 to 1, and near 1 the sign of C_Q means little. Q is 2.85783 for ²H, −25.58 for ¹⁷O, 772 for ¹¹⁵In, 107 for ⁷¹Ga and 122 for ⁶⁷Zn, in mb (Pyykkö, Mol. Phys. 116, 1328, 2018), the last good to 8%. The cores are frozen, so their polarisation is left out. The atoms described are any H, any hydroxyl's O, the nearest metal to any H on metal and, where electrons are trapped, the nearby metal or pair of metals whose spheres gain most s electrons in r²SCAN. Beside an H, those must also match the metals that hold the electrons in our DFT code. If that leaves no O or no metal, the most changed one is added, which is that within 4 Å whose 1s level the defect moves most, up or down. In, Ga and Zn count as bonded to O within 2.65, 2.35 and 2.5 Å, and to H within 2.45, 2.2 and 2.25, and H to O within 1.3.", "film's_making": "The film is modelled by 8 cubic, periodic and stoichiometric cells of 174 atoms, with no surface and no hydrogen of their own. A learned potential cooled each from a melt, at 10 K/ps from 1,900 to 700 K, at no pressure. r²SCAN relaxed the cells to zero pressure, though a cube keeps a shear stress of about 1 GPa, and aged them: it put a vacancy (neutral, and +2) or a proton at each O, or a hydride beside each metal atom, relaxed, undid that and relaxed again, and kept any form that was over 0.04 eV lower with no O–O or metal–metal bond. A wider search can still find lower ones. A sputtered or ALD film isn't made so, and its structure may differ.", "known_errors": "Against PySCF's r²SCAN with all electrons in 11 small molecules, the gradients at In, Ga and Zn were on average 10 to 12% too small with the usual potentials, and 2 to 4% with semicore ones, which free the next s and p shells. With either they were about 4% too small at O, and 3% too large at H. In four cells of amorphous InGaZnO₄, semicore potentials raised In's by 10%, Ga's by 9% and Zn's by 4%. No value here is corrected for that. In five defects' cells with the usual potentials, a cutoff of 600 eV or four k-points moved an element's in r²SCAN by under 1% on average. No larger cell was tried, and no second code has repeated a film.", "lab_check": "Against seven measured couplings of Zn, Ga and O in crystalline oxides and hydroxides, r²SCAN's median miss was 20%, which misses our bar of 15%, LAK's 20% and HSE06's 18%. r²SCAN's were 20 to 26% too small at three Ga, 43% at the one Zn, and up to 17% too large at three O. With semicore potentials, which we tried afterwards, its median miss was 18%. We found none at In or H, or in a film.", "series": "Quadrupole couplings: oxygen vacancies in amorphous In–Ga–Zn oxide (In:Ga:Zn = 1:4:1)", "cell": {"name": "cell 6, site 126", "atoms_with_no_defect": "In12 Ga48 Zn12 O102", "side_Å": 13.08, "film's_density_g/cm³": 5.53}, "charge": "0", "metals_about_the_vacant_site_in_the_perfect_film": "Ga2Zn", "atoms_within_4_Å_of_the_defect_or_described_below,_by_their_numbers_in_this_cell,_xyz_in_Å": "the vacant site: 0.00 0.00 0.00; Ga 48: -1.25 0.44 -0.82; Zn 68: 0.57 1.15 1.09; Ga 22: 1.31 -0.56 -1.66; O 118: 2.36 0.56 -0.59; O 148: -0.27 -0.16 -2.59; Ga 58: -1.58 -0.98 1.85; O 142: -0.53 0.32 2.59; O 152: -2.62 -0.06 0.61; O 160: 1.19 -2.36 -1.27; O 116: -1.00 -2.54 1.10; O 101: -1.63 2.22 -1.42; O 134: -2.60 -0.55 -1.93; In 10: 1.05 -3.08 0.77; O 150: 0.43 3.24 0.75; O 109: 2.65 -1.74 1.18; O 100: 2.31 1.58 1.95; Ga 31: 3.62 -0.46 0.31; O 168: 0.86 2.82 -2.25; Ga 54: -0.50 3.65 -0.86; Zn 61: -0.05 1.55 -3.50; O 166: 2.35 0.05 -3.13", "about_this_form": ["In r²SCAN this form's highest filled level lies 0.3 to 0.7 eV under the conduction edge. "], "nuclei": [{"nucleus": "¹⁷O of atom 118", "is": "the most changed O within 4 Å", "neighbours_(and_how_many_O_each_metal_has)": "Ga at 1.85 Å (4 O), Ga at 1.87 Å (4 O), In at 2.28 Å (6 O)", "from_the_defect_Å": 2.49, "in_the_perfect_film": "Ga at 1.81 Å (4 O), Ga at 1.92 Å (5 O), In at 2.15 Å (6 O)", "moved_from_there_Å": 0.21, "in_the_perfect_film_in_r²SCAN": {"C_Q_MHz": 5.16, "η": 0.52}, "C_Q_MHz": {"r²SCAN": 3.83, "LAK": 3.75, "HSE06": 3.97}, "η": {"r²SCAN": 0.91, "LAK": 0.91, "HSE06": 0.86}}, {"nucleus": "⁷¹Ga of atom 48", "is": "a metal with a share of the trapped electrons", "neighbours": "O at 1.92, 2.01, 2.04 and 2.11 Å; nearest metal Zn at 2.73 Å", "from_the_defect_Å": 1.56, "in_the_perfect_film": "O at 1.87, 1.88, 1.92, 1.95 and 1.99 Å; nearest metal Ga at 2.88 Å", "moved_from_there_Å": 0.35, "s_electrons_gained_in_r²SCAN": 0.12, "in_the_perfect_film_in_r²SCAN": {"C_Q_MHz": -7.5, "η": 0.6}, "C_Q_MHz": {"r²SCAN": -15.9, "LAK": -17.5, "HSE06": -17.5}, "η": {"r²SCAN": 0.44, "LAK": 0.4, "HSE06": 0.42}}], "other_atoms_within_4_Å": {"columns": "the atom (and its neighbours), its distance from the defect in Å, C_Q in MHz in the perfect film in r²SCAN, the same here in r²SCAN, LAK and HSE06, and η here in r²SCAN", "rows": ["Zn 68 (3 O, was 4 O) 1.68 -20.7 17.6 18.2 18.2 0.93", "Ga 22 (4 O, was 5 O) 2.19 9.0 21.3 21.4 21.9 0.44", "O 148 (Ga3Zn) 2.61 -1.96 -2.91 -2.77 -2.98 0.82", "Ga 58 (4 O) 2.63 25.1 -17.6 -17.6 -18.3 0.87", "O 142 (Ga2Zn) 2.66 5.16 5.62 5.24 5.79 0.46", "O 152 (In2Ga2) 2.69 3.05 2.60 2.48 2.67 0.78", "O 160 (In2Ga) 2.93 5.88 6.07 5.56 6.35 0.12", "O 116 (InGa2) 2.94 6.11 6.07 5.64 6.32 0.31", "O 101 (Ga2Zn) 3.10 6.36 5.81 5.55 5.89 0.29", "O 134 (InGa2) 3.28 4.22 4.36 4.05 4.59 0.58", "In 10 (5 O) 3.35 179 178 176 188 0.93", "O 150 (InGa2Zn) 3.35 -1.55 -1.49 -1.41 -1.65 0.38", "O 109 (InGa2) 3.38 4.93 4.90 4.46 5.20 0.36", "O 100 (InGaZn) 3.41 -3.93 -3.94 -3.73 -4.13 0.85", "Ga 31 (4 O) 3.66 -12.3 11.3 11.2 11.5 0.85", "O 168 (InGa2Zn) 3.71 2.19 1.71 1.66 1.70 0.94", "Ga 54 (5 O) 3.78 10.1 14.4 14.8 15.1 0.71", "Zn 61 (4 O, was 5 O) 3.83 20.2 21.6 22.2 22.0 0.35", "O 166 (InGa2, was InGa2Zn) 3.91 4.09 4.87 4.59 5.06 0.49"]}, "run_times": ["r²SCAN ground state, with core levels and field gradients, in VASP, 2 runs (173 to 174 atoms): 579 to 623 s each on 16 vCPUs (Intel Xeon).", "LAK ground state, with core levels and field gradients, in VASP (173 atoms): 725 s on 16 vCPUs (Intel Xeon).", "HSE06 ground state, with core levels and field gradients, in VASP (173 atoms): 4,150 s on 16 vCPUs (Intel Xeon)."]}